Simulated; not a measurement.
{"formula": "Li4CrVTe2O12", "space_group": "P1", "property": "band gap", "method": {"name": "HSE06, without phonons or spin–orbit coupling", "program": "dft", "known_error": "In our tests on 44 magnetic insulators of 3d metals, HSE06 missed the measured gap, mostly an edge of absorption, by 0.7 eV on average, and was usually too wide."}, "notes": ["Whether the gap is direct is left open, since the calculated cell is nearly 2 copies of a smaller one, whose bands it folds together.", "HSE06 can hold up moments and open a false gap in a compound that is really a metal, as many with one d electron or a mixed valence are.", "HSE06 with spin–orbit coupling isn't set up here for magnets.", "Spin–orbit coupling, which is left out, may change this gap.", "The remaining notes are on the crystal's structure and ground state.", "r²SCAN can choose the wrong magnetic order, or give one to a crystal that really has none."], "caution": "The crystal's structure or ground state is in some doubt; see the notes after the results.", "structure": {"cell": {"a": 5.018, "b": 5.294, "c": 7.309, "alpha": 94.05, "beta": 89.99, "gamma": 90.25}, "sites": [["Li", "1a", 0, 0, 0], ["Li", "1a", 0.0001, 0.0195, 0.5087], ["Li", "1a", 0.495, 0.4962, 0.517], ["Li", "1a", 0.5004, 0.5158, 0.9882], ["Cr", "1a", 0.4999, 0.0832, 0.7136], ["V", "1a", 0.0008, 0.5662, 0.2258], ["Te", "1a", 0.0062, 0.5882, 0.7229], ["Te", "1a", 0.4954, 0.0721, 0.2123], ["O", "1a", 0.1276, 0.609, 0.9688], ["O", "1a", 0.1717, 0.9111, 0.2695], ["O", "1a", 0.1897, 0.2909, 0.6396], ["O", "1a", 0.3004, 0.7774, 0.6369], ["O", "1a", 0.3043, 0.4123, 0.2694], ["O", "1a", 0.3738, 0.1165, 0.9708], ["O", "1a", 0.6258, 0.1111, 0.4533], ["O", "1a", 0.6827, 0.417, 0.762], ["O", "1a", 0.6956, 0.7841, 0.1362], ["O", "1a", 0.8074, 0.2949, 0.1453], ["O", "1a", 0.8299, 0.9072, 0.7607], ["O", "1a", 0.8762, 0.5978, 0.4478]], "relaxed_in": "r²SCAN", "starting_structure": "a calculated one from the Alexandria database"}, "values": {"band_gap_eV": 1.83, "gap_type": null, "least_direct_gap_eV": null, "band_gap_with_spin_orbit_eV": null}, "ground_state": {"method": "r²SCAN", "program": "dft", "energy_above_hull_meV_per_atom": 56, "band_gap_eV": 0.43, "band_gap_with_spin_orbit_eV": 0.43, "magnetic_order": "ferromagnetic", "kind_of_order_is_decided_in_this_method": false}, "notes_on_the_results": {"notes": ["The remaining notes are on the crystal's structure and ground state.", "The magnetic order is undecided, since the lowest states are too close to rank with confidence."]}, "run_times": {"this_property": ["HSE06 single point (20 atoms, 32 k-points, spin-polarised): 61 s on 16 vCPUs (Intel Xeon)."]}}